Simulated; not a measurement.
{"formula": "Hf4Co2Zn5", "space_group": "P2/m", "property": "relaxed structure and formation energy", "method": {"name": "r²SCAN", "program": "dft", "known_error": "On magnetic metals in our tests, it missed measured formation enthalpies by 0.08 eV per atom and volumes by 2% on average. Its competing phases and elements may have used any of our builds. Put on one zero, their energies agreed within 0.13 meV per atom in nine of ten, but about one magnetic run in fifty ended in another state."}, "notes": ["A learned potential took the relaxation's first steps, and DFT finished it. No distortion of lower symmetry was looked for, except any that an order of spins or orbitals brings, so the crystal may be unstable against one.", "The values with spin–orbit coupling rest on a further run, with no atom moved and the spins started along c. All the others leave it out.", "The hull is built from a list of measured and predicted phases of these elements, in the same method. Most of those were relaxed by a learned potential and then loosely by DFT, which in a few left the potential's cell as it was.", "In our tests the cohesive energies of 22 transition metals missed by 0.4 eV per atom on average, and a compound carries its elements' errors in proportion.", "The states at the Fermi level are averaged over about 0.1 eV.", "A label such as Hf1 counts that element's sites, in the structure's order.", "The formation energy is relative to hcp Hf, ferromagnetic fcc Co (lower in r²SCAN than its usual form) and hcp Zn.", "Our list of phases has no other structure of this formula, so none was compared.", "r²SCAN puts the magnetic metals Cr, Fe and Co too low in energy beside many of their compounds, so one that has been made can seem unstable, most of all where that element is among its competing phases. In our tests, the formation energies of CoSb, Co₂P, Zr₂Co, HfCo₂, FeGe, FeSi and Cr₃Si lay about 0.1 to 0.2 eV per atom above measured ones, but those of Pt's alloys with Cr or Fe (CrPt₃, FePt, FePt₃ and Fe₃Pt) lay about as far below.", "r²SCAN can give a metal moments that are too large, or that the real one lacks, and can choose the wrong order."], "structure": {"cell": {"a": 6.733, "b": 3.134, "c": 8.657, "beta": 92.89}, "sites": [["Hf", "2m", 0.2649, 0, 0.551], ["Hf", "2m", 0.3412, 0, 0.1391], ["Co", "2n", 0.4356, 0.5, 0.3579], ["Zn", "1b", 0, 0.5, 0], ["Zn", "2n", 0.0548, 0.5, 0.3071], ["Zn", "2n", 0.3002, 0.5, 0.8438]], "relaxed_in": "r²SCAN", "before_relaxation": {"source": "a calculated one, made by putting other elements into a structure from the Materials Project or the Crystallography Open Database and relaxing it with the learned potential PET-OMat", "space_group": "P2/m", "cell": {"a": 6.775, "b": 3.18, "c": 8.687, "beta": 93.37}, "sites": [["Hf", "2m", 0.2681, 0, 0.5505], ["Hf", "2m", 0.34, 0, 0.1414], ["Co", "2n", 0.4359, 0.5, 0.3573], ["Zn", "1b", 0, 0.5, 0], ["Zn", "2n", 0.0525, 0.5, 0.3101], ["Zn", "2n", 0.3031, 0.5, 0.8449]]}}, "values": {"formation_energy_eV_per_atom": -0.229, "energy_above_hull_meV_per_atom": 87, "cohesive_energy_eV_per_atom": 4.07, "band_gap_eV": 0.0, "states_at_fermi_level_per_eV_per_atom": 0.56, "unenhanced_sommerfeld_coefficient_mJ_per_K2_per_mol_of_atoms": 1.31, "density_g_per_cm3": 10.55, "volume_Å3_per_atom": 16.58, "magnetic_order": "antiferromagnetic", "kind_of_order_is_decided_in_this_method": true, "net_moment_μB_per_formula_unit": 0.0, "formation_energy_with_spin_orbit_eV_per_atom": -0.232, "band_gap_with_spin_orbit_eV": 0.0, "states_at_fermi_level_with_spin_orbit_per_eV_per_atom": 0.55, "dimensions_of_bonding": 3, "is_polar": false, "nearest_neighbours_Å": {"Zn–Zn": 2.49, "Hf–Co": 2.51, "Co–Zn": 2.55}, "neighbours": {"Hf1": "4 Co (2 at 2.60 and 2 at 2.64 Å), 6 Zn (2 at 2.93 and 4 at 2.98 Å) and 6 Hf at 3.13 to 3.68 Å", "Hf2": "2 Co at 2.51 Å (77° apart), 8 Zn at 2.88 to 3.00 Å and 3 Hf (2 at 3.13 and 1 at 3.30 Å)", "Co": "6 Hf (2 at 2.51, 2 at 2.60 and 2 at 2.64 Å), 2 Zn at 2.55 and 2.58 Å and 1 Co at 2.57 Å", "Zn1": "6 Zn (2 at 2.49, 2 at 2.67 and 2 at 3.13 Å) and 4 Hf at 2.98 Å", "Zn2": "1 Co at 2.58 Å, 4 Zn (2 at 2.67 and 2 at 3.13 Å) and 6 Hf (4 at 2.93 and 2 at 2.98 Å)", "Zn3": "4 Zn (1 at 2.49, 1 at 2.67 and 2 at 3.13 Å), 1 Co at 2.55 Å and 6 Hf (2 at 2.88, 2 at 2.98 and 2 at 3.00 Å)"}, "lowest_mixture_of_other_formulas": [{"formula": "HfZn2", "space_group": "Fd-3m", "share_of_atoms": 0.397, "formation_energy_eV_per_atom": -0.288, "structure_is_from": "the Materials Project"}, {"formula": "HfCo", "space_group": "Pm-3m", "share_of_atoms": 0.364, "formation_energy_eV_per_atom": -0.412, "structure_is_from": "the Materials Project"}, {"formula": "Hf6Zn23", "space_group": "Fm-3m", "share_of_atoms": 0.24, "formation_energy_eV_per_atom": -0.219, "structure_is_from": "Alexandria"}], "energy_above_that_mixture_meV_per_atom": 87}, "run_times": {"relaxation_and_ground_state": ["The learned potential PET-OMat, first guess at the structure, which DFT may not use (11 atoms): 25 s on 4 vCPUs (AMD EPYC).", "r²SCAN single point, 2 runs (11 atoms): 20 s (264 k-points, light settings) and 29 s (48 k-points, spin-polarised) on 4 vCPUs (AMD EPYC).", "r²SCAN single point, 23 runs (spin-polarised): from 15 s (11 atoms, 252 k-points, light settings) to 56 s (22 atoms, 144 k-points, light settings) on 16 vCPUs, summing to 13 min.", "r²SCAN relaxation (11 atoms, 192 k-points, spin-polarised, 8 steps): 50 s on 16 vCPUs (AMD EPYC).", "r²SCAN single point with band energies (22 atoms, 240 k-points, bands at 186 k-points, spin-polarised): 2.1 min on 16 vCPUs (AMD EPYC).", "r²SCAN single point with density of states (22 atoms, 60 k-points, 480-point k-mesh for the density of states, spin-polarised): 58 s on 16 vCPUs (AMD EPYC).", "r²SCAN+SOC single point with density of states (22 atoms, 60 k-points, 480-point k-mesh for the density of states): 6.5 min on 16 vCPUs (AMD EPYC).", "Together these used 6.4 vCPU-hours."]}}